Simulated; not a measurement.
{"formula": "TmCr4Al8", "space_group": "I4/mmm", "property": "surface energy and work function", "of": {"face": "(1 0 1)", "terminations": ["half a plane of Al, with Al at 0.32 Å and Cr2Al2 at 1.01 Å beneath it as cut", "half a plane of Al, with TmCr2Al2 at 1.23 Å beneath it as cut"]}, "method": {"name": "r²SCAN on a slab", "program": "our DFT code", "known_error": "In our r²SCAN tests on four faces of Fe and Ni, work functions were 0.25 to 1.0 eV too low, and Fe's mean surface energy matched measurement; other magnets' are untested."}, "notes": ["The slab was started in the crystal's magnetic order, and no other was tried at the face.", "The surface stress is rough: in our test on one face of a metal, it went from 0.8 to 1.9 N/m with the mesh and the thickness.", "The moments are sizes, for each element's outermost atoms, however deep those lie. Each is within a sphere whose radius is about 0.4 of its atom's shortest bond, so a change in that bond at the face changes the value by that alone.", "The cut leaves half of one plane on each side, and a face that ends in a whole plane can have very different values.", "The cut breaks 21.5 Al–Al (2.82 to 3.23 Å), 17.2 Cr–Al (2.60 to 2.74 Å), 10.8 Tm–Al (3.12 to 3.28 Å), 4.3 Cr–Cr (2.59 Å) and 4.3 Tm–Cr (3.43 Å) bonds per nm², for the two new faces together.", "The slab's two sides differ, so its energy and stress are their means, and any pair of numbers is in the order of the terminations.", "The slab is bare and stoichiometric. A learned potential (PET-OMat) chose its cut and starting positions, from which r²SCAN relaxed it, with its middle held. A reconstruction may have been missed, and no other thickness was tried.", "The remaining notes are on the crystal's structure and ground state.", "Tm is calculated as trivalent, with its 4f electrons held in the core, so their moment and levels are left out. Its PAW file is pslibrary's, regenerated with an added f projector that was set by agreement with VASP.", "r²SCAN puts the magnetic metals Cr, Fe and Co too low in energy beside many of their compounds, so one that has been made can seem unstable, most of all where that element is among its competing phases.", "r²SCAN can give a metal moments that are too large, or that the real one lacks, and can choose the wrong order."], "values": {"mean_surface_energy_J_per_m2": 1.65, "work_function_eV": [4.37, 4.05], "mean_tensile_surface_stress_averaged_over_directions_N_per_m": 0.2, "outer_atoms_move_out_from_slab_middle_A": [{"Al": -0.16}, {"Al": -0.08}], "moment_within_spheres_of_topmost_atoms_μB": [{"Cr": 3.18}, {"Cr": 3.47}], "their_moment_within_spheres_in_the_crystal_μB": [{"Cr": 2.86}, {"Cr": 2.86}]}, "structure": {"cell": {"a": 8.976, "c": 5.179}, "sites": [["Tm", "2a", 0, 0, 0], ["Cr", "8f", 0.25, 0.25, 0.25], ["Al", "8i", 0.3479, 0, 0], ["Al", "8j", 0.2754, 0.5, 0]], "relaxed_in": "r²SCAN", "starting_structure": "a calculated one from the Materials Project", "slab": {"atoms": 78, "thickness_A": 13.5, "surface_cell": {"a": 8.98, "b": 10.36, "gamma": 90.0}}}, "ground_state": {"method": "r²SCAN", "program": "our DFT code", "energy_above_hull_meV_per_atom": 2, "magnetic_order_without_4f_moments": "antiferromagnetic"}, "notes_on_the_results": {"notes": ["Another cut of this face gives 1.66 J/m², as the mean of its two sides."]}, "run_times": {"this_property": ["The learned potential PET-OMat, first guess at the structure, which DFT may not use (26 atoms): 11 s on 4 vCPUs (Intel Xeon).", "The learned potential PET-OMat, screening and relaxations of candidate slabs, 4 runs: from 40 s (at most 96 atoms, 1 face) to 2.5 min (at most 200 atoms, 6 faces) on 16 vCPUs (AMD EPYC), summing to 6.6 min.", "Our DFT code, r²SCAN relaxation in a fixed cell, 5 runs (spin-polarised, cell with vacuum): from 83 s (52 atoms, 21 k-points, 7 steps) to 6.4 min (78 atoms, 20 k-points, 6 steps) on 16 vCPUs (AMD EPYC), summing to 16 min.", "Our DFT code, r²SCAN single point, 8 runs (spin-polarised): from 1.7 min (52 atoms, 55 k-points, cell with vacuum) to 8.2 min (78 atoms, 42 k-points, cell with vacuum) on 16 vCPUs, summing to 30 min.", "Together these used 14 vCPU-hours.", "These runs were for 5 cuts of its faces together."]}}